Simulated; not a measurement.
{"material": "ZrO2 with K on 6.25% of the cation sites and compensating vacancies on 4.69% of the O sites, stress-free", "series": ["Fluorite oxides with 2 K on cation sites and 3 anion vacancies, in a cell of 32 formula units, stress-free: the host changes", "ZrO2 with 2 X on cation sites and 3 anion vacancies, in a cell of 32 formula units, stress-free: the element X changes"], "method": "Plane-wave PAW DFT in our DFT code, with static nuclei, in a neutral periodic cell of 32 formula units, Zr30K2O61. Structures were searched with the learned potential PET-MAD, which also proposed the steps, and relaxed on r²SCAN+rVV10's forces at the k-point (¼, ¼, ¼). Values in r²SCAN, PBEsol and LDA are each relaxed again in that functional, on its own lattice, and HSE06's are single points on the r²SCAN+rVV10 structures. Energies, gaps and charges are taken on four k-points that include Γ, after a search for lower electronic states, which also tries spin in the main method, and in the others if the gap is narrow. A gap is between the last filled and the first empty level there, a defect's included. The smooth cutoff is centred at 570 eV, or 510 eV in HSE06. The cell's edges are free and its angles held, but for the monoclinic phase's own. The polar phase's long axis is a, its polar and spacer layers alternate along b, and its polar axis is c. Space groups are those of the pure oxides. Each phase was tested for a plateau by relaxing its atoms further, towards 0.001 eV/Å, and then its cell if they moved, and any fall of over 0.5 meV per formula unit was kept. The cations are in one fixed quasi-random arrangement. Coordinations are Hoppe's effective ones, with their weighted bond lengths. PET-MAD tried each compensating vacancy or guest anion on each site in turn, separately in each stress-free phase. With several such vacancies that reaches only a few of their arrangements, so a phase's lowest one may lie several to tens of meV per formula unit under the one that is given. The search for the tetragonal phase leans against forms in which Hf and Zr lose their eighth bond, and of two searches for a sevenfold phase, one that keeps it whole is preferred to one that half collapses. Two cells' levels are lined up by the mean electrostatic potential at their O atoms. There is no vibrational, surface or interface energy.", "known_errors": ["The checks against measurements give mean differences, for r²SCAN+rVV10 unless another method is named. Our marks were set beforehand. A value's is in brackets, and changes between compositions or stresses have to be within 50% of their size, with 80% going the right way.", "The polar phase's lattice constants, against measured ones of HfO2 with Ce, Y or Zr and of ZrO2: 0.6% off on 16 values (mark 1%). This met our marks.", "The HSE06 gap, against a film of Hf0.5Zr0.5O2: 6% too high on 1 value (mark 10%). This met our marks.", "The tetragonal phase's energy over the monoclinic's at 0 K, against the heats of that change in hot HfO2 and ZrO2: 28% too high on 2 values (mark 30%); the change is 98% off. This missed our marks.", "Whether the dopants with which one lab found a high remanent polarisation (Y, La, Sr, Ba, Nd, Sm and Er) favour polar over monoclinic HfO2, at 6.25%, more than those with a low one (Al, Ga, In, Mg, Co and Ni): 42 of 42 pairs go the right way. This met our marks. The order within either group wasn't tested.", "Which way HfO2's phases move with more Y, Sr, Ba, Mg or Ce, against experiment: 5 of 6 go the right way. This met our marks. The wrong one is Mg's.", "Other dopants weren't checked, nor the effects of vacancies or strain.", "VASP's r²SCAN+rVV10 differs by 6% on 23 energies (of 36 meV per formula unit on average).", "In undoped crystals, on 33 energies (of 47 meV per formula unit on average), the differences from the RPA are 6% for r²SCAN+rVV10, 33% for r²SCAN, 13% for PBEsol, 35% for LDA and 50% for HSE06.", "A doped cell's stress-free phases are searched twice, the second time harder. So a lower form may remain.", "Another quasi-random arrangement of the dopants changed 84 energies between phases by 24% on average, and 28 meV per formula unit at most."], "doubts": ["Some of these results are doubtful; see the notes after them."], "energy_over_the_polar_phase_meV_per_formula_unit": {"monoclinic (P2₁/c)": {"r²SCAN+rVV10": -19.7, "r²SCAN": -33.9, "PBEsol": -35.2, "LDA": -23.0, "HSE06": -46.4, "methods_agree_on_the_sign": "yes"}, "antipolar orthorhombic (Pbca)": {"r²SCAN+rVV10": -23.2, "r²SCAN": -20.8, "PBEsol": -20.8, "LDA": -22.7, "HSE06": -19.6, "methods_agree_on_the_sign": "yes"}, "tetragonal (P4₂/nmc)": {"r²SCAN+rVV10": -64.4, "PBEsol": -59.7, "LDA": -72.1, "HSE06": -64.4, "methods_agree_on_the_sign": "yes among these, but there is no value in r²SCAN"}}, "lowest_of_these": {"r²SCAN+rVV10": "tetragonal", "PBEsol": "tetragonal", "LDA": "tetragonal", "HSE06": "tetragonal"}, "r²SCAN+rVV10_over_the_polar_phase_in_two_other_quasi_random_arrangements_searched_once_meV_per_formula_unit": [{"monoclinic": -18.5, "antipolar": -39.4, "tetragonal": -66.7}, "no polar phase was found"], "changes": {"from": "ZrO2, stress-free", "the monoclinic (P2₁/c) phase's energy over the polar phase's, in meV per formula unit": {"r²SCAN+rVV10": 14.5, "r²SCAN": 16.5, "PBEsol": 17.5, "LDA": 16.5, "HSE06": 16.3, "methods_agree_on_the_sign": "yes"}, "the antipolar orthorhombic (Pbca) phase's energy over the polar phase's, in meV per formula unit": {"r²SCAN+rVV10": -9.4, "r²SCAN": -10.8, "PBEsol": -9.6, "LDA": -9.5, "HSE06": -12.2, "methods_agree_on_the_sign": "yes"}, "the tetragonal (P4₂/nmc) phase's energy over the polar phase's, in meV per formula unit": {"r²SCAN+rVV10": -91.2, "PBEsol": -85.7, "LDA": -82.2, "HSE06": -96.1, "methods_agree_on_the_sign": "yes among these, but there is no value in r²SCAN"}, "the polar phase's gap, in eV": {"r²SCAN+rVV10": -0.49, "r²SCAN": -0.43, "PBEsol": -0.36, "LDA": -0.44, "HSE06": -0.47, "methods_agree_on_the_sign": "yes"}, "the polar phase's last filled and first empty levels, in eV": {"HSE06": [0.06, -0.4]}}, "phases": {"polar orthorhombic (Pca2₁)": {"search": "PET-MAD relaxed 475 starts, of which 130 kept this phase, and r²SCAN+rVV10 refined 11.", "r²SCAN+rVV10": {"a_b_c_A": [5.288, 5.047, 5.14], "volume_per_cation_site_A3": 34.29, "by_element": {"K": {"coordination": 6.2, "bond_A": 2.605, "bader_charge_e": 0.82}, "Zr": {"coordination": 6.4, "bond_A": 2.135, "bader_charge_e": 2.67}, "O": {"coordination": 3.2, "bond_A": 2.136, "bader_charge_e": -1.34}}, "mean_anion_shifts_from_fluorite_A": {"tetragonal_along_a": 0.341, "polar_along_c": 0.302, "antipolar_along_c": 0.29}, "rms_shift_from_the_pure_phase_A": 0.19}, "r²SCAN": {"a_b_c_A": [5.302, 5.061, 5.156]}, "PBEsol": {"a_b_c_A": [5.274, 5.037, 5.129]}, "LDA": {"a_b_c_A": [5.23, 5.0, 5.085]}, "gap_eV": {"r²SCAN+rVV10": 3.91, "r²SCAN": 3.97, "PBEsol": 3.51, "LDA": 3.46, "HSE06": 5.05}, "lowest_sites_found": [{"what": "anion vacancy", "bonded_sites": ["K", "Zr", "Zr"], "nearest_dopant_A": 2.1, "nearest_vacancy_A": 2.7}, {"what": "anion vacancy", "bonded_sites": ["K", "Zr", "Zr"], "nearest_dopant_A": 2.0, "nearest_vacancy_A": 2.7}, {"what": "anion vacancy", "bonded_sites": ["K", "Zr", "Zr"], "nearest_dopant_A": 2.0, "nearest_vacancy_A": 5.3}]}, "monoclinic (P2₁/c)": {"search": "PET-MAD relaxed 275 starts, of which 246 kept this phase, and r²SCAN+rVV10 refined 7.", "r²SCAN+rVV10": {"a_b_c_A": [5.326, 5.116, 5.25], "angles_deg": [90.0, 90.0, 98.7], "volume_per_cation_site_A3": 35.35, "by_element": {"K": {"coordination": 5.0, "bond_A": 2.543, "bader_charge_e": 0.82}, "Zr": {"coordination": 6.4, "bond_A": 2.132, "bader_charge_e": 2.67}, "O": {"coordination": 3.3, "bond_A": 2.134, "bader_charge_e": -1.34}}}, "r²SCAN": {"a_b_c_A": [5.355, 5.141, 5.251], "angles_deg": [90.0, 90.0, 98.9]}, "PBEsol": {"a_b_c_A": [5.325, 5.117, 5.234], "angles_deg": [90.0, 90.0, 99.1]}, "LDA": {"a_b_c_A": [5.271, 5.072, 5.2], "angles_deg": [90.0, 90.0, 99.0]}, "gap_eV": {"r²SCAN+rVV10": 3.82, "r²SCAN": 3.86, "PBEsol": 3.4, "LDA": 3.36, "HSE06": 4.93}, "last_filled_and_first_empty_levels'_shifts_from_the_polar_phase_eV": {"HSE06": [-0.03, -0.14]}, "lowest_sites_found": [{"what": "anion vacancy", "bonded_sites": ["K", "Zr", "Zr"], "nearest_dopant_A": 2.1, "nearest_vacancy_A": 2.9}, {"what": "anion vacancy", "bonded_sites": ["K", "Zr", "Zr"], "nearest_dopant_A": 2.0, "nearest_vacancy_A": 2.9}, {"what": "anion vacancy", "bonded_sites": ["K", "Zr", "Zr"], "nearest_dopant_A": 2.1, "nearest_vacancy_A": 6.4}]}, "antipolar orthorhombic (Pbca)": {"search": "PET-MAD relaxed 315 starts, of which 225 kept this phase, and r²SCAN+rVV10 refined 6.", "r²SCAN+rVV10": {"a_b_c_A": [5.276, 5.022, 5.15], "volume_per_cation_site_A3": 34.11, "by_element": {"K": {"coordination": 6.2, "bond_A": 2.597, "bader_charge_e": 0.82}, "Zr": {"coordination": 6.5, "bond_A": 2.137, "bader_charge_e": 2.67}, "O": {"coordination": 3.3, "bond_A": 2.137, "bader_charge_e": -1.34}}}, "r²SCAN": {"a_b_c_A": [5.286, 5.04, 5.165]}, "PBEsol": {"a_b_c_A": [5.264, 5.013, 5.138]}, "LDA": {"a_b_c_A": [5.224, 4.973, 5.094]}, "gap_eV": {"r²SCAN+rVV10": 4.07, "r²SCAN": 4.12, "PBEsol": 3.64, "LDA": 3.6, "HSE06": 5.2}, "last_filled_and_first_empty_levels'_shifts_from_the_polar_phase_eV": {"HSE06": [-0.08, 0.06]}, "lowest_sites_found": [{"what": "anion vacancy", "bonded_sites": ["K", "Zr", "Zr"], "nearest_dopant_A": 2.1, "nearest_vacancy_A": 2.7}, {"what": "anion vacancy", "bonded_sites": ["K", "Zr", "Zr"], "nearest_dopant_A": 2.0, "nearest_vacancy_A": 4.7}, {"what": "anion vacancy", "bonded_sites": ["K", "Zr", "Zr"], "nearest_dopant_A": 2.0, "nearest_vacancy_A": 2.7}]}, "tetragonal (P4₂/nmc)": {"search": "PET-MAD relaxed 299 starts, of which 231 kept this phase, and r²SCAN+rVV10 refined 18.", "r²SCAN+rVV10": {"a_b_c_A": [5.133, 5.16, 5.133], "volume_per_cation_site_A3": 33.98, "by_element": {"K": {"coordination": 6.8, "bond_A": 2.595, "bader_charge_e": 0.82}, "Zr": {"coordination": 6.6, "bond_A": 2.145, "bader_charge_e": 2.69}, "O": {"coordination": 3.4, "bond_A": 2.15, "bader_charge_e": -1.35}}, "rms_shift_from_the_pure_phase_A": 0.41, "share_of_Hf_and_Zr_with_eight_bonds_of_those_that_vacancies_allow": 0.43}, "PBEsol": {"a_b_c_A": [5.119, 5.148, 5.119]}, "LDA": {"a_b_c_A": [5.077, 5.103, 5.079]}, "gap_eV": {"r²SCAN+rVV10": 4.13, "PBEsol": 3.63, "LDA": 3.65, "HSE06": 5.26}, "last_filled_and_first_empty_levels'_shifts_from_the_polar_phase_eV": {"HSE06": [0.08, 0.28]}, "note": "It's nearer to the cubic phase than to the tetragonal one, and that shift is from the cubic one.", "lowest_sites_found": [{"what": "anion vacancy", "bonded_sites": ["K", "Zr", "Zr", "Zr"], "nearest_dopant_A": 2.2, "nearest_vacancy_A": 3.6}, {"what": "anion vacancy", "bonded_sites": ["K", "Zr", "Zr", "Zr"], "nearest_dopant_A": 2.2, "nearest_vacancy_A": 3.6}, {"what": "anion vacancy", "bonded_sites": ["K", "Zr", "Zr", "Zr"], "nearest_dopant_A": 2.2, "nearest_vacancy_A": 3.6}]}, "non-polar orthorhombic (Pbcn)": {"search": "PET-MAD relaxed 507 starts, of which 0 kept this phase, and r²SCAN+rVV10 refined 2.", "not_found": "In r²SCAN+rVV10 it relaxed to a structure nearer to the tetragonal phase. It ended 0.32 Å rms from the pure tetragonal phase, with 1 atom over 0.7 Å from its sites, and 14% of the way to the antipolar phase. That end lies at -44.1 meV per formula unit from the polar phase."}}, "r²SCAN+rVV10_structure_of_the_polar_phase": {"cell_A": [[10.576, 0.0, 0.0], [0.0, 10.094, 0.0], [0.0, 0.0, 10.28]], "fractional_positions": {"K": "0.9869 0.9638 0.9867; 0.2441 0.4737 0.2384", "Zr": "0.0222 0.0085 0.5050; 0.9754 0.2212 0.2557; 0.9859 0.2464 0.7566; 0.0111 0.5373 0.9816; 0.0201 0.5087 0.4985; 0.9927 0.7445 0.2563; 0.9887 0.7386 0.7229; 0.2328 0.0192 0.2564; 0.2375 0.0075 0.7562; 0.2541 0.2427 0.9857; 0.2667 0.2399 0.5106; 0.2361 0.5140 0.7480; 0.2688 0.7474 0.0039; 0.2705 0.7395 0.4933; 0.5132 0.0177 0.0045; 0.5177 0.0085 0.5054; 0.5002 0.2373 0.2636; 0.4866 0.2449 0.7552; 0.5113 0.5129 0.9986; 0.5139 0.5150 0.4955; 0.4828 0.7430 0.2524; 0.4833 0.7465 0.7497; 0.7372 0.0076 0.2464; 0.7373 0.0156 0.7501; 0.7698 0.2477 0.0026; 0.7711 0.2446 0.5049; 0.7377 0.5092 0.2535; 0.7305 0.5118 0.7496; 0.7487 0.7403 0.0123; 0.7651 0.7442 0.4998", "O": "0.1455 0.2074 0.1510; 0.1185 0.1490 0.3865; 0.1348 0.1459 0.6315; 0.1237 0.1602 0.8737; 0.1794 0.4068 0.4705; 0.0612 0.4252 0.7019; 0.1824 0.4295 0.9545; 0.1150 0.6672 0.1110; 0.1149 0.6460 0.3774; 0.1355 0.6481 0.6187; 0.1153 0.6616 0.8620; 0.0661 0.9291 0.2250; 0.1944 0.9177 0.4449; 0.0656 0.9156 0.6921; 0.2047 0.9117 0.9272; 0.3821 0.1365 0.1279; 0.3722 0.1089 0.3781; 0.3899 0.1110 0.6294; 0.3701 0.1083 0.8770; 0.4275 0.3466 0.4236; 0.3158 0.3397 0.6953; 0.4262 0.3471 0.9349; 0.3953 0.6246 0.1162; 0.3795 0.6148 0.3784; 0.3826 0.6053 0.6252; 0.3644 0.6132 0.8724; 0.3207 0.8562 0.1806; 0.4380 0.8469 0.4296; 0.3214 0.8430 0.6774; 0.4488 0.8469 0.9289; 0.6349 0.1492 0.1297; 0.6236 0.1418 0.3799; 0.6371 0.1511 0.6283; 0.6124 0.1456 0.8807; 0.5546 0.4092 0.1797; 0.6788 0.4052 0.4240; 0.5679 0.4144 0.6812; 0.6832 0.4158 0.9292; 0.6339 0.6400 0.1312; 0.6217 0.6468 0.3757; 0.6328 0.6482 0.6263; 0.6149 0.6474 0.8773; 0.5739 0.9097 0.1748; 0.6873 0.9107 0.4287; 0.5713 0.9134 0.6810; 0.7066 0.9166 0.9340; 0.8715 0.1118 0.1316; 0.8704 0.1002 0.3798; 0.8877 0.1113 0.6251; 0.8545 0.1325 0.8658; 0.8341 0.3509 0.1794; 0.9325 0.3445 0.4197; 0.8182 0.3495 0.6735; 0.9304 0.3613 0.9303; 0.8810 0.6039 0.1210; 0.8662 0.6102 0.3710; 0.8795 0.6031 0.6210; 0.8708 0.6508 0.8743; 0.8254 0.8418 0.1753; 0.9397 0.8339 0.4515; 0.8202 0.8460 0.6845"}}, "notes_on_the_results": {"doubts": ["Of two searches for the stress-free polar phase, before any neutral vacancy was added, the less distorted cell was kept, which lay 10% of the way to another phase or variant. The other, at 29%, was 10 meV per formula unit lower in r²SCAN+rVV10.", "The cell that is listed as tetragonal is so only on average. It has distorted with the cell's own period, and only 43% of the Hf and Zr that could have eight bonds keep them. An undistorted tetragonal phase would lie higher.", "In r²SCAN, the tetragonal phase distorted past our own limits for counting it as that phase. It ended 0.43 Å rms from the pure cubic phase, with 11 atoms over 0.7 Å from its sites, and 26% of the way to the antipolar phase."]}, "run_times": ["one phase's search with PET-MAD, and its r²SCAN+rVV10 relaxations in our DFT code, 20 runs (93 atoms): 756 to 9,970 s each on 8 vCPUs (AMD EPYC, AMD EPYC 9755, Intel Xeon, Intel Xeon 6975P-C).", "tighter r²SCAN+rVV10 relaxations of the phases in our DFT code, 11 runs (93 atoms): 47 to 240 s each on 8 vCPUs (AMD EPYC 9755, Intel Xeon 6975P-C).", "r²SCAN+rVV10 single points in our DFT code, with a search for lower electronic states and Bader charges (93 atoms): 1,157 s on 8 vCPUs (AMD EPYC 9755).", "the phases, bands and saddle relaxed again in r²SCAN, in our DFT code, with steps from PET-MAD (93 atoms): 161 s on 8 vCPUs (AMD EPYC 9755).", "tighter r²SCAN relaxations of the phases in our DFT code (93 atoms): 193 s on 8 vCPUs (AMD EPYC 9755).", "r²SCAN single points in our DFT code, with a search for lower electronic states (93 atoms): 235 s on 8 vCPUs (AMD EPYC 9755).", "the phases, bands and saddle relaxed again in PBEsol, in our DFT code, with steps from PET-MAD (93 atoms): 134 s on 8 vCPUs (AMD EPYC 9755).", "tighter PBEsol relaxations of the phases in our DFT code (93 atoms): 197 s on 8 vCPUs (AMD EPYC 9755).", "PBEsol single points in our DFT code, with a search for lower electronic states (93 atoms): 70 s on 8 vCPUs (AMD EPYC 9755).", "the phases, bands and saddle relaxed again in LDA, in our DFT code, with steps from PET-MAD (93 atoms): 161 s on 8 vCPUs (AMD EPYC 9755).", "tighter LDA relaxations of the phases in our DFT code (93 atoms): 123 s on 8 vCPUs (AMD EPYC 9755).", "LDA single points in our DFT code, with a search for lower electronic states (93 atoms): 63 s on 8 vCPUs (AMD EPYC 9755).", "HSE06 single points in our DFT code, with a search for lower electronic states, 2 runs (93 atoms): 29 to 35 s each on one H100.", "r²SCAN+rVV10 single points in our DFT code, with a search for lower electronic states (93 atoms): 216 s on 8 vCPUs (AMD EPYC 9755)."]}